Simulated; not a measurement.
{"reaction": "Ge(OiPr)4 + NH3 → Ge(NH2)(OiPr)3 + iPrOH", "what": "Exchange of OiPr in tetraisopropoxygermane with NH3, in the gas", "ligands": {"OiPr": "isopropoxo", "NH2": "amido"}, "about": "Each species is calculated as one uncharged molecule in vacuum, in its lowest form found, whatever its form in a real solid, liquid or vapour. Molecules are chosen to fill series, and some have never been made.", "series": ["Exchange of OiPr in M(OiPr)4 with NH3, in the gas", "Exchange of X in GeX4 with NH3, in the gas", "Exchange of OiPr in Ge(OiPr)4 with a co-reactant, in the gas"], "method": {"program": "The DFT code, in Gaussian basis sets, with all electrons and scalar relativity (X2C).", "structures": "Shapes, conformers and spins were searched with the learned potential OrbMol-v2. The lowest few of each spin were then relaxed in PBE0-D3(BJ), which also gave the harmonic vibrations. That used x2c-TZVPPall on C and H, and the energies' basis on other atoms.", "energies": "Single points on those structures, each with a search for lower electronic states, in x2c-TZVPPall (quadruple zeta from K on) with added diffuse functions, and with no counterpoise correction. Open shells are unrestricted, and so is a singlet where that lowers it. Each species has the spin that is lowest in ωB97M-V, which is the main method. ωB97M(2) is a double hybrid.", "thermal_terms": "An ideal gas at 1 bar, of rigid rotors with PBE0-D3(BJ)'s unscaled harmonic vibrations. The entropy of modes under about 100 cm⁻¹ is damped by Grimme's formula. Only one conformer counts, so entropies and free energies of floppy molecules are rough. All the methods share these terms, and the spin–orbit shift.", "charges_and_bond_orders": "Intrinsic charges and spin populations come from the DFT code's own form of intrinsic atomic orbitals, and bond orders are Wiberg–Mayer indices in similar orbitals.", "spin_orbit_coupling": "Only degenerate radicals' first-order lowering is counted, from their PBE0 orbitals, or for a free atom from the DFT code's built-in PBE atom."}, "check_against_measurements": "This reaction counts as unchecked, as the check had too few cases like it. On 30 measured exchange enthalpies (nearly all the mean, per ligand, of replacing all of a centre's halides, methyls or hydrides with HF or water), ωB97M-V is off by a mean of 5 kJ/mol (11%), and passes the marks that were set beforehand.", "check_of_the_search": "Of 139 random reactions that were searched again, with 2.5 times the effort and other random starts, 0 of 263 species and 2 of 32 saddles came out over 4 kJ/mol lower. The largest fall in a barrier was 41 kJ/mol (13%). The reaction enthalpies moved by a mean of 0.1 kJ/mol (0.04%). That leaves out 1 whose repeat hadn't ended.", "products_less_reactants": {"enthalpy_at_298_K_kJ_per_mol": {"ωB97M-V": 30.4, "PBE0-D3(BJ)": 26.3, "r²SCAN-D4": 32.5, "ωB97M(2)": 32.0}, "agreement": "The 4 values agree on its sign. They span 6 kJ/mol, or 20% of ωB97M-V's.", "its_parts_kJ_per_mol": {"ωB97M-V electronic energy": 31.0, "spin–orbit shift": 0.0, "PBE0-D3(BJ) zero-point energy": 3.0, "heating to 298 K": -3.6}, "PBE0-D3(BJ)_entropy_at_298_K_J_per_mol_K": 46, "ωB97M-V_Gibbs_energy_at_1_bar_kJ_per_mol": {"298 K": 17, "500 K": 5, "700 K": -8}, "D3(BJ)_dispersion's_part_of_PBE0's_value_kJ_per_mol": 6.8}, "barrier": {"path": "One step, in the reactant's spin, in which one molecule of the co-reactant binds to the centre, and passes a hydrogen to the leaving ligand's donor atom. No other mechanism was searched, and one may be faster. Any complex of the two reactants isn't calculated here. Where a Lewis acid meets a base such as NH3 or H2O, the barrier from their complex can be higher by 100 kJ/mol or more.", "search": "It's the lowest found in 48 tries with the learned potential OrbMol-v2, refined in PBE0-D3(BJ). Only the potential's own saddle, which lies close by, was followed downhill to both sides.", "check_against_measurements": "This kind of step is unchecked, as the check had no such case. A check on 9 measured activation energies (of β-hydride elimination from alkyls of B, Al and Ga, and of the decay of SiH4, Si2H6 and GeH4) missed its marks, as only 5 gave a saddle in PBE0. With ωB97M-V added for such saddles, 9 of the same cases give one, and ωB97M-V is off by a mean of 10 kJ/mol (6.3%), and most on Si2H6, whose saddle lies under its products. Its changes between like molecules are 83% off, and too few are clear for a verdict.", "from_the_separate_reactants_to_the_saddle_without_tunnelling": {"enthalpy_at_298_K_kJ_per_mol": {"ωB97M-V": 73.3, "PBE0-D3(BJ)": 64.5, "r²SCAN-D4": 61.2, "ωB97M(2)": 77.8}, "agreement": "The 4 values agree on its sign. They span 17 kJ/mol, or 23% of ωB97M-V's.", "its_parts_kJ_per_mol": {"ωB97M-V electronic energy": 79.5, "spin–orbit shift": 0.0, "PBE0-D3(BJ) zero-point energy": -0.1, "heating to 298 K": -6.0}, "PBE0-D3(BJ)_entropy_at_298_K_J_per_mol_K": -166, "ωB97M-V_Gibbs_energy_at_1_bar_kJ_per_mol": {"298 K": 123, "500 K": 156, "700 K": 189}, "D3(BJ)_dispersion's_part_of_PBE0's_value_kJ_per_mol": -18.2}, "saddle_in_PBE0-D3(BJ)": {"imaginary_wavenumber_cm⁻¹": 1093, "breaking": [{"bond": "N–H", "length_Å": 1.234, "order": 0.48}, {"bond": "Ge–O", "length_Å": 2.08, "order": 0.36}], "forming": [{"bond": "O–H", "length_Å": 1.249, "order": 0.37}, {"bond": "Ge–N", "length_Å": 1.948, "order": 0.6}], "moving_hydrogen's_intrinsic_charge_e": 0.35, "centre's_intrinsic_charge_e": 1.56, "atoms_Å": "Ge 0.000 0.000 0.000; C -3.257 1.637 2.398; C -2.706 1.295 1.028; C -3.789 0.808 0.083; O -1.691 0.321 1.166; H -3.711 0.755 2.857; H -2.460 1.990 3.054; H -4.017 2.418 2.329; H -2.253 2.191 0.591; H -3.366 0.601 -0.900; H -4.572 1.561 -0.034; H -4.254 -0.102 0.473; C 3.294 -1.571 -0.007; C 2.643 -0.550 -0.922; C 3.223 -0.596 -2.321; O 1.253 -0.799 -1.011; H 4.371 -1.404 0.063; H 3.125 -2.579 -0.394; H 2.869 -1.499 0.994; H 2.821 0.445 -0.497; H 3.040 -1.574 -2.771; H 4.301 -0.422 -2.302; H 2.765 0.163 -2.957; C -1.114 2.071 -3.266; C -0.041 1.576 -2.319; C 0.987 2.648 -2.016; O -0.701 1.168 -1.127; H -1.838 1.282 -3.471; H -1.645 2.918 -2.827; H -0.675 2.391 -4.213; H 0.465 0.714 -2.764; H 1.490 2.971 -2.929; H 0.506 3.516 -1.559; H 1.746 2.277 -1.325; C 0.664 2.768 1.873; C 0.759 1.345 2.384; C 1.852 1.185 3.419; O 1.067 0.447 1.328; H 1.612 3.075 1.424; H -0.117 2.859 1.115; H 0.430 3.456 2.688; H -0.201 1.060 2.823; H 2.822 1.452 2.993; H 1.663 1.830 4.280; H 1.903 0.152 3.765; N -1.062 -1.628 0.124; H -1.784 -0.858 0.763; H -1.373 -1.935 -0.788; H -0.583 -2.392 0.581"}}, "rates": {"method": "Transition-state theory for this one path, with no tunnelling or recrossing, for a free precursor molecule in 100 Pa of the co-reactant. It's capped where the step or its reverse would outrun the collisions of hard spheres 5 Å across. Where the two bind by over about 90 kJ/mol, most of the precursor can be held as their complex, and reacts more slowly than this. It's the forward rate alone, in the high-pressure limit, so a small molecule at a reactor's pressure can be far slower, and a surface far faster. The rates aren't checked against measurements, and an error of 10 kJ/mol changes one 8-fold at 300 °C. The methods share their entropies, whose error can be tenfold too, and isn't in the spread.", "200 °C": {"log10_of_the_rate_per_s": {"ωB97M-V": -6.8, "PBE0-D3(BJ)": -5.8, "r²SCAN-D4": -5.4, "ωB97M(2)": -7.2}, "spread_across_methods_in_powers_of_ten": 1.8, "in_ωB97M-V": {"set_by": "the saddle", "ΔH_kJ_per_mol": 74, "log10_of_the_prefactor_of_exp(−ΔH/RT)_per_s": 1.4}}, "300 °C": {"log10_of_the_rate_per_s": {"ωB97M-V": -5.2, "PBE0-D3(BJ)": -4.4, "r²SCAN-D4": -4.1, "ωB97M(2)": -5.6}, "spread_across_methods_in_powers_of_ten": 1.5, "in_ωB97M-V": {"set_by": "the saddle", "ΔH_kJ_per_mol": 74, "log10_of_the_prefactor_of_exp(−ΔH/RT)_per_s": 1.5}}, "400 °C": {"log10_of_the_rate_per_s": {"ωB97M-V": -4.2, "PBE0-D3(BJ)": -3.5, "r²SCAN-D4": -3.2, "ωB97M(2)": -4.5}, "spread_across_methods_in_powers_of_ten": 1.3, "in_ωB97M-V": {"set_by": "the saddle", "ΔH_kJ_per_mol": 75, "log10_of_the_prefactor_of_exp(−ΔH/RT)_per_s": 1.7}}}, "species": [{"species": "Ge(OiPr)4", "name": "tetraisopropoxygermane", "formula": "C12H28GeO4", "spin": "singlet", "starts_relaxed": {"by the learned potential": 48, "by DFT, until clearly higher": 2}, "in_PBE0-D3(BJ)": {"bonds_to_the_centre": [{"ligand": "OiPr", "count": 4, "distances_Å": {"Ge–O": 1.751}, "bond_order": 0.78, "relaxed_force_constant_N_per_m": 404, "ligand's_intrinsic_charge_e": -0.41}], "angles_degrees": {"O–Ge–O": [106, 117]}, "centre's_charge_e": {"intrinsic": 1.63, "Bader": 2.49}, "dipole_moment_D": 0.02, "highest_filled_level_eV": -7.81, "orbital_gap_eV": 7.57, "zero_point_energy_kJ_per_mol": 1035.5, "entropy_at_298_K_J_per_mol_K": 668, "strongest_harmonic_infrared_bands_[cm⁻¹,km/mol]": [[707, 146], [1008, 579], [1151, 482], [3048, 123], [3129, 251]], "atoms_Å": "Ge 0.000 0.000 0.000; C -3.332 -0.673 2.160; C -2.529 -0.711 0.879; C -2.607 -2.059 0.191; O -1.180 -0.397 1.231; H -2.963 -1.427 2.858; H -3.250 0.305 2.635; H -4.386 -0.874 1.957; H -2.903 0.060 0.196; H -2.017 -2.069 -0.727; H -3.641 -2.296 -0.068; H -2.226 -2.842 0.850; C 1.279 -2.962 0.873; C 1.793 -2.096 -0.259; C 2.417 -2.911 -1.369; O 0.728 -1.347 -0.849; H 2.096 -3.536 1.316; H 0.525 -3.659 0.502; H 0.825 -2.356 1.659; H 2.538 -1.396 0.137; H 1.683 -3.604 -1.785; H 3.263 -3.488 -0.991; H 2.771 -2.261 -2.170; C -1.429 1.664 -3.379; C -0.323 1.085 -2.528; C 0.912 1.964 -2.512; O -0.855 0.931 -1.211; H -2.305 1.014 -3.363; H -1.721 2.646 -3.000; H -1.099 1.776 -4.413; H -0.050 0.096 -2.914; H 1.308 2.083 -3.522; H 0.666 2.952 -2.115; H 1.697 1.532 -1.889; C 0.408 2.990 1.404; C 1.047 1.712 1.911; C 2.370 1.965 2.597; O 1.308 0.812 0.832; H 1.069 3.484 0.690; H -0.542 2.787 0.906; H 0.217 3.675 2.233; H 0.362 1.227 2.615; H 3.069 2.437 1.904; H 2.236 2.623 3.457; H 2.807 1.027 2.942"}}, {"species": "NH3", "name": "ammonia", "formula": "H3N", "smiles": "N", "spin": "singlet"}, {"species": "Ge(NH2)(OiPr)3", "name": "aminotriisopropoxygermane", "formula": "C9H23GeNO3", "spin": "singlet", "starts_relaxed": {"by the learned potential": 48, "by DFT, until clearly higher": 2}, "in_PBE0-D3(BJ)": {"bonds_to_the_centre": [{"ligand": "NH2", "count": 1, "distances_Å": {"Ge–N": 1.804}, "bond_order": 0.9, "relaxed_force_constant_N_per_m": 352, "ligand's_intrinsic_charge_e": -0.3}, {"ligand": "OiPr", "count": 3, "distances_Å": {"Ge–O": 1.759}, "bond_order": 0.76, "relaxed_force_constant_N_per_m": 391, "ligand's_intrinsic_charge_e": -0.43}], "angles_degrees": {"N–Ge–O": [103, 113], "O–Ge–O": [104, 111, 112]}, "centre's_charge_e": {"intrinsic": 1.58, "Bader": 2.42}, "dipole_moment_D": 0.61, "highest_filled_level_eV": -7.65, "orbital_gap_eV": 7.31, "zero_point_energy_kJ_per_mol": 845.2, "entropy_at_298_K_J_per_mol_K": 602, "strongest_harmonic_infrared_bands_[cm⁻¹,km/mol]": [[570, 165], [694, 139], [1010, 293], [1149, 203], [3132, 180]], "atoms_Å": "Ge 0.000 0.000 0.000; N 1.777 -0.185 -0.249; H 2.191 -0.852 0.386; H 2.291 0.684 -0.205; C -2.167 0.410 -3.315; C -0.895 -0.028 -2.624; C 0.335 0.224 -3.472; O -0.809 0.698 -1.397; H -2.131 1.483 -3.518; H -2.292 -0.117 -4.263; H -3.038 0.209 -2.690; H -0.964 -1.101 -2.404; H 1.237 -0.093 -2.947; H 0.270 -0.325 -4.414; H 0.420 1.289 -3.699; C -2.082 1.900 2.789; C -1.626 1.822 1.349; C -1.399 3.190 0.740; O -0.411 1.073 1.327; H -2.238 0.902 3.201; H -3.017 2.458 2.868; H -1.326 2.404 3.394; H -2.392 1.303 0.759; H -0.626 3.723 1.298; H -1.083 3.094 -0.299; H -2.317 3.782 0.769; C -2.940 -1.782 0.035; C -1.767 -1.896 0.989; C -1.665 -3.275 1.603; O -0.540 -1.644 0.313; H -3.880 -1.979 0.553; H -2.835 -2.504 -0.778; H -2.995 -0.783 -0.402; H -1.891 -1.162 1.796; H -2.575 -3.520 2.155; H -1.522 -4.023 0.821; H -0.818 -3.326 2.288"}}, {"species": "iPrOH", "name": "isopropanol", "formula": "C3H8O", "smiles": "CC(C)O", "spin": "singlet"}], "run_times": ["search over shapes, conformers and spins, with the learned potential OrbMol-v2, 4 runs (4 to 45 atoms): 11 to 816 s each on 4 vCPUs (AMD EPYC).", "PBE0-D3(BJ) relaxations and vibrations, in the DFT code, 2 runs (37 to 45 atoms): 669 to 702 s each on 16 vCPUs (AMD EPYC).", "single points in four functionals, with PBE0's charges and bond orders, in the DFT code, 2 runs (37 to 45 atoms): 260 to 296 s each on 16 vCPUs (AMD EPYC).", "PBE0-D3(BJ) relaxations and vibrations, in the DFT code, 2 runs (4 to 12 atoms): 7 to 21 s each on 4 vCPUs (AMD EPYC).", "single points in four functionals, with PBE0's charges and bond orders, in the DFT code, 2 runs (4 to 12 atoms): 15 to 40 s each on 4 vCPUs (AMD EPYC).", "search for the saddle point, with the learned potential OrbMol-v2 (49 atoms): 3,316 s on 4 vCPUs (AMD EPYC).", "PBE0-D3(BJ) saddle search and vibrations, in the DFT code (49 atoms): 422 s on 32 vCPUs (AMD EPYC).", "single points in four functionals, with PBE0's charges and bond orders, in the DFT code (49 atoms): 289 s on 32 vCPUs (AMD EPYC)."]}